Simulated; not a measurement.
{"formula": "RuIn3", "space_group": "P4_2/mnm", "property": "elastic stiffness", "method": {"name": "r²SCAN, from the stresses under strains of about 1% with the atoms relaxed, at 0 K", "program": "dft", "known_error": "In our tests of r²SCAN on semiconductors and insulators without moments, the bulk modulus was typically 6% from the measured one (167 crystals), and the shear modulus 4%, mostly too high (57)."}, "notes": ["The constants are the independent ones, in Voigt's notation, with x along a and y in the plane of a and b.", "The first three moduli are a polycrystal's, as Hill's means of Reuss's and Voigt's bounds, and they give the sound speeds and the Debye temperature. The hydrostatic bulk modulus is a single crystal's, in the limit of zero pressure. The minimum conductivity is Cahill's estimate of what vibrations alone would carry in the same solid fully disordered, at high temperature, and isn't the crystal's.", "An elastically stable crystal can still have unstable vibrations.", "The remaining notes are on the crystal's structure and ground state.", "In an intermetallic compound, boride, carbide or silicide of a transition metal, the gap in r²SCAN can be too wide as well as too narrow."], "structure": {"cell": {"a": 7.022, "c": 7.297}, "sites": [["Ru", "4f", 0.156, 0.156, 0], ["In", "4c", 0, 0.5, 0], ["In", "8j", 0.3448, 0.3448, 0.2636]], "relaxed_in": "r²SCAN", "starting_structure": "a calculated one from the Materials Project"}, "values": {"bulk_modulus_GPa": 94.4, "shear_modulus_GPa": 53.6, "young_modulus_GPa": 135, "poisson_ratio": 0.26, "elastically_stable": true, "elastic_constants_GPa": {"C11": 165, "C12": 63.9, "C13": 69.1, "C33": 122, "C44": 65.8, "C66": 63.1}, "density_g_per_cm3": 8.22, "hydrostatic_bulk_modulus_GPa": 93.6, "bulk_modulus_bounds_GPa": [93.6, 95.2], "shear_modulus_bounds_GPa": [51.5, 55.6], "universal_anisotropy_index": 0.42, "bulk_over_shear_modulus": 1.76, "young_moduli_along_x_y_z_GPa": [121, 121, 80.1], "linear_compressibilities_along_x_y_z_per_TPa": [2.87, 2.87, 4.96], "longitudinal_sound_speed_km_per_s": 4.49, "transverse_sound_speed_km_per_s": 2.55, "mean_sound_speed_km_per_s": 2.84, "debye_temperature_K": 299, "minimum_lattice_thermal_conductivity_W_per_m_K": 0.67}, "measured": ["The measured Debye temperature is 258 K, from the low-temperature heat capacity, on a single crystal (Bogdanov et al., arXiv:cond-mat/0703563, 2007).", "Measured: Debye temperature 258 K (single crystal, calorimetric, specific heat)."], "ground_state": {"method": "r²SCAN", "program": "dft", "energy_above_hull_meV_per_atom": 0, "magnetic_order": "none"}, "run_times": {"this_property": ["r²SCAN relaxation in a fixed cell for the elastic constants, 4 runs (16 atoms, 8×8×8 k-mesh): from 56 s (3 steps) to 4.6 min (4 steps) on 16 vCPUs, summing to 12 min."]}}